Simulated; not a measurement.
{"molecule": "Ru(CO)4(CNMe)", "what": "The cross section and rate for the ionisation of tetracarbonyl(methyl isocyanide)ruthenium by electrons, with its polarisability, in the gas", "formula": "C6H3NO4Ru", "ligands": {"CO": "carbonyl", "CNMe": "methyl isocyanide"}, "about": "Each species is calculated as one molecule in vacuum, in its lowest form found. Molecules are chosen to fill series, and some have never been made.", "series": ["The ions of M(CO)4(CNMe), in the gas", "The ions of Ru(CO)4L (L neutral), in the gas", "The ions of Ru(CO)ₙ(CNMe), in the gas"], "method": {"structure": "The lowest form found of the neutral, a singlet, from starts that the learned potential OrbMol-v2 proposed. It was relaxed in ωB97X-D3(BJ), in PySCF.", "cross_section": "The binary-encounter-Bethe (BEB) model of Kim and Rudd (Phys. Rev. A 50, 3954), a formula with no fitted constant, on the binding and kinetic energies of Hartree–Fock orbitals from PySCF 2.15.1. Those are in def2-TZVP. The level with the largest share (100%) of the orbital that ωB97X-D3(BJ)'s ion lacks is moved to ωB97M-V's vertical ionisation energy, as is any that lies above that, and the others keep Hartree–Fock's energies, which are often too deep. The rates depend strongly on those levels, so they're rougher than the peak. It's the total over all the ions that a collision gives, but leaves out excitation followed by autoionisation. Orbitals of like energies are listed together. Atoms beyond Ne have that basis uncontracted, and SBKJC core potentials, after Huo and Kim (Chem. Phys. Lett. 319, 576). Ionisation from those cores is left out.", "on_G₀W₀'s_levels": "The same sum, on ωB97X-D3(BJ)'s orbitals in that basis, with their binding energies from PySCF's G₀W₀ (density-fitted, by analytic continuation), and with no level moved. Each estimates a band of the photoelectron spectrum, without spin–orbit coupling, though beyond about 20 eV a real band often breaks up into satellites. Levels that DFT puts deeper than 40 eV only keep DFT's energies, and are marked so. A level's make-up is Löwdin's, in the free atoms' orbitals.", "dipole_and_polarisability": "ωB97M-V without its VV10 term, in PySCF, with all electrons in x2c-TZVPPall and diffuse functions. The polarisability is the electronic part alone, from the dipole in small static fields."}, "checks_against_measurements": ["On 1 measured peak cross section of a transition metal's compound, BEB on Hartree–Fock's levels is off by 0.30 Å² (2.0%), but that is too few to judge. BEB on G₀W₀'s levels is off by 9.7%.", "The rates, and the cross sections away from the peak, aren't checked.", "On 23 measured first photoelectron bands of transition metals' compounds (mostly closed shells), G₀W₀ is off by a mean of 0.25 eV (2.6%) and at most 0.7 eV, which passes the limit of 5% that was set beforehand. Their deeper levels aren't checked.", "On 16 measured polarisabilities (of hydrides, halides, three metallocenes and OsO4), ωB97M-V is off by a mean of 0.31 Å³ (3.6%), which passes the limit of 6% that was set beforehand, as do its trends. It had no case like this one, so this counts as unchecked."], "vertical_ionisation_energy_eV": {"ωB97M-V": 7.65, "PBE0-D3(BJ)": 7.79, "r²SCAN-D4": 7.86, "B2GP-PLYP-D3(BJ)": 8.01}, "Hartree–Fock_orbitals_[binding_eV,kinetic_eV,electrons]": [[8.5, 51.2, 4, "moved to the ionisation energy"], [11.2, 61.2, 4], [14.3, 39.2, 4], [15.5, 51.4, 2], [16.8, 53.0, 10], [17.2, 50.5, 6], [17.6, 50.8, 6], [18.3, 29.7, 4], [18.7, 48.2, 2], [21.0, 44.9, 2], [21.5, 68.7, 6], [22.2, 62.4, 2], [28.8, 43.9, 2], [35.8, 58.8, 2], [40.6, 77.4, 8], [60.4, 59.6, 6], [87.8, 37.2, 2], [309.1, 436.2, 12], [425.5, 601.7, 2], [561.6, 794.4, 8]], "BEB_cross_section_Å²": {"8 eV": 0.121, "10 eV": 0.863, "12 eV": 1.65, "15 eV": 2.95, "20 eV": 6.12, "30 eV": 12.7, "50 eV": 19.0, "70 eV": 21.0, "100 eV": 21.3, "200 eV": 18.0, "500 eV": 11.1, "1000 eV": 6.87}, "its_peak": {"eV": 88, "Å²": 21.4}, "BEB_rate_coefficient_for_Maxwellian_electrons_m³_per_s": {"kT = 2 eV": {"value": 9.3e-16, "with_the_methods'_highest_and_lowest_ionisation_energies": [7.4e-16, 9.3e-16]}, "kT = 3 eV": {"value": 5.1e-15, "with_the_methods'_highest_and_lowest_ionisation_energies": [4.4e-15, 5.1e-15]}, "kT = 5 eV": {"value": 2.7e-14, "with_the_methods'_highest_and_lowest_ionisation_energies": [2.5e-14, 2.7e-14]}, "kT = 10 eV": {"value": 1.3e-13, "with_the_methods'_highest_and_lowest_ionisation_energies": [1.3e-13, 1.3e-13]}}, "on_G₀W₀'s_levels": {"G₀W₀_levels_[binding_eV,kinetic_eV,electrons,make-up]": [[7.7, 53.6, 4, "46% Ru 4d, 20% C 2p"], [9.5, 61.4, 4, "72% Ru 4d"], [13.4, 40.8, 4, "41% C 2p, 34% N 2p"], [13.5, 52.7, 2, "36% C 2s, 34% C 2p"], [14.6, 55.1, 4, "43% O 2p, 25% C 2p"], [15.2, 53.3, 12, "54% O 2p, 28% C 2p"], [15.4, 50.6, 2, "54% O 2p, 36% C 2p"], [15.9, 50.5, 4, "57% O 2p, 34% C 2p"], [16.2, 52.8, 2, "28% O 2p, 27% C 2p"], [17.0, 30.6, 4, "49% C 2p, 24% N 2p"], [18.3, 68.3, 6, "48% O 2p, 22% C 2s"], [19.0, 51.1, 2, "25% C 2p"], [19.0, 53.1, 2, "26% C 2s, 21% O 2p"], [25.6, 45.7, 2, "40% C 2s, 37% N 2p"], [30.6, 59.4, 2, "49% N 2s, 25% C 2s"], [34.2, 78.6, 8, "58% O 2s"], [53.5, 60.0, 6, "97% Ru 4p", "DFT's"], [77.0, 37.5, 2, "93% Ru 4s", "DFT's"], [282.7, 435.4, 12, "99% C 1s", "DFT's"], [394.2, 601.1, 2, "99% N 1s", "DFT's"], [524.9, 793.7, 8, "100% O 1s", "DFT's"]], "BEB_cross_section_Å²": {"8 eV": 0.0975, "10 eV": 0.902, "12 eV": 1.95, "15 eV": 3.57, "20 eV": 8.31, "30 eV": 16.0, "50 eV": 22.8, "70 eV": 24.8, "100 eV": 24.9, "200 eV": 20.7, "500 eV": 12.6, "1000 eV": 7.8}, "its_peak": {"eV": 84, "Å²": 25.1}, "BEB_rate_coefficient_for_Maxwellian_electrons_m³_per_s": {"kT = 2 eV": 1.1e-15, "kT = 3 eV": 6.2e-15, "kT = 5 eV": 3.4e-14, "kT = 10 eV": 1.7e-13}, "agreement": "Its first level, at 7.69 eV, is within 1% of ωB97M-V's vertical ionisation energy without its spin–orbit shift. Its peak is 17% above that on Hartree–Fock's levels, and its rate at kT = 3 eV is 21% above theirs."}, "in_ωB97M-V": {"dipole_moment_D": 5.9, "mean_polarisability_Å³": 20.0}, "atoms_in_ωB97X-D3(BJ)_Å": "Ru 0.000 0.000 0.000; C 1.902 0.323 0.216; O 3.025 0.503 0.346; C -0.728 -0.401 -1.755; O -1.155 -0.645 -2.789; C -1.155 -0.027 1.560; O -1.833 -0.051 2.482; C -0.328 1.885 -0.257; O -0.523 2.998 -0.409; C 0.343 -1.961 0.264; N 0.542 -3.091 0.417; C 0.787 -4.478 0.604; H 0.251 -4.829 1.497; H 1.865 -4.646 0.735; H 0.436 -5.035 -0.276", "run_times": ["ωB97X-D3(BJ) relaxations of a neutral species, with its vibrations, and its single points in four functionals and with spin–orbit coupling, and its ions at that structure, its Hartree–Fock orbitals and its dipole in small fields, in PySCF (15 atoms): 1,922 s on 16 vCPUs (AMD EPYC).", "ωB97X-D3(BJ) single points of a neutral and its cation, with the neutral's Hartree–Fock orbitals and G0W0 levels, in PySCF (15 atoms): 247 s on 16 vCPUs (Intel Xeon)."]}